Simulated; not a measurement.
{"material": "amorphous SiO₂/largely crystalline HfO₂ with an oxide layer of 50% Be and 50% Ti", "family": "dipole layers between amorphous silica and largely crystalline hafnia", "design": {"dopant": "Ti", "codopant": "Be", "share": 50}, "added_cations_1e14_per_cm2": {"Be": 3.63, "Ti": 3.63}, "method": "Learned potentials made this structure. NEP89 quenched the two films, and PET-MAD relaxed them, and then, with every mass set to 25 u, melted the middle of the stack at 5000 K, held it at 3200 K for 4.5 ps, cooled it to 1400 K in 9 ps and then to 100 K, and relaxed it. r²SCAN at 500 eV (PAW, Γ point, dipole correction) then relaxed it for up to 12 steps, towards 0.12 eV/Å. Atoms tagged 0 stayed where the potentials put them, and those tagged 2 moved as one body. The undoped stacks' and crystalline oxides' values were calculated beforehand in the DFT code, with the same PAW files. A threshold shift is the vacuum step of a blank, which is the same stack with a layer of HfO₂, less this stack's.", "check_against_measurements": "This method missed its check: for six elements, differences between mean shifts were 0.32 V off, where 0.25 was allowed and predicting no change gives 0.44. That supports a large change's direction, and not its size. The other quantities are unchecked. No measured shift was compared for Be. Measured with Ti alone, in other stacks: about +0.25 V for 1 nm of its oxide (Maeng et al., Applied Physics Letters 96, 082905, 2010).", "limits": "There is no silicon channel, gate metal or fixed charge, and the layer was put at the interface by hand. The potentials have no explicit long-range electrostatics. PET-MAD's energies favour large dipoles more than r²SCAN's do, so it probably exaggerates differences between layers. The slab's free faces can set its gap. The melt's height is fixed by an assumed volume for each oxide, which the added thickness mostly repeats.", "note": "This is one small glass. Its step scatters from glass to glass by 0.6 to 1.2 V, depending on the layer, so only the mean of many is a prediction. A state's shares are as the DFT code divides it among the atoms, and another division would give other shares.", "zero_of_the_shifts": "The blank only adds HfO₂ to HfO₂, which should shift nothing, yet its vacuum step lies 0.26 ± 0.05 V from that of the stack with no layer, for an unknown cause. So the zero of these shifts is unsure by about that much, and those from the blank were mostly more negative than the measured ones.", "threshold_shift_of_all_cells_V": {"mean": 0.081, "standard_error": 0.068, "cells": 128, "mean_from_the_stack_with_no_layer": 0.345}, "r2SCAN": {"vacuum_step_hafnia_less_silica_eV": -0.409, "slab_gap_eV": 3.125, "highest_filled_state_shares": {"O": 0.94, "Si": 0.0, "Hf": 0.04, "Be": 0.01, "Ti": 0.01}, "lowest_empty_state_shares": {"O": 0.25, "Si": 0.0, "Hf": 0.06, "Be": 0.0, "Ti": 0.69}, "threshold_shift_V": -0.339, "largest_force_left_eV_per_angstrom": 0.106, "dopants": {"Be": {"effective_coordination_number": 3.1, "oxygen_bond_angstrom": 1.572, "share_of_its_oxygens_on_Si": 0.25, "share_of_its_oxygens_on_Hf": 0.75}, "Ti": {"effective_coordination_number": 4.06, "oxygen_bond_angstrom": 1.847, "share_of_its_oxygens_on_Si": 0.29, "share_of_its_oxygens_on_Hf": 0.82}}, "Si_O_Si_bridges": 41, "oxygens_on_one_Si": 14, "O_O_bonds": 0}, "structure_from_the_learned_potentials": {"cell_angstrom": [10.5, 10.5, 28.0], "elements": "O Si Si O Si Si O O O O O O O O Si Si O Si O O Si O Si O O O O O O O O O Si Si Si Si O Si O O O O O O O O O Si Si Si O O Si O Si Si Si O O Si O Si O O O O O O O O Si O O O O Hf O Hf Hf O O Hf O O Hf O O O O O O O O O Hf O O O O Hf Hf O Hf Hf Hf O O Hf O Hf O O Hf Hf Hf O Hf O Hf Hf O Hf O O O O O O O O O O O O Hf O O Hf O O Hf Hf O O Be O Ti Ti O O O O Ti O O Ti O Be Be O O O Be O", "tags": "00111101010010011110101010000111100000111001111110000100010111100000100121211221211121122222111212121221122221222221121211111112212111122221121211111111111111111111", "positions_angstrom": [[3.792, 8.636, 7.589], [7.759, 6.128, 5.856], [8.623, 0.957, 8.622], [4.785, 9.286, 12.314], [10.334, 8.815, 8.752], [1.304, 10.119, 11.21], [2.529, 9.743, 5.66], [3.98, 5.251, 9.763], [0.84, 8.974, 7.463], [9.674, 7.35, 8.911], [9.82, 1.981, 7.992], [0.315, 0.647, 5.972], [0.599, 9.122, 10.142], [5.934, 2.507, 5.566], [5.158, 8.145, 8.33], [5.016, 0.104, 15.476], [8.076, 3.506, 11.638], [3.133, 1.24, 9.083], [1.767, 0.529, 16.949], [5.305, 6.587, 7.948], [9.67, 0.696, 13.071], [7.894, 6.068, 7.467], [4.806, 5.398, 11.139], [7.062, 10.428, 5.52], [6.429, 3.197, 9.525], [6.581, 5.103, 5.408], [7.075, 1.338, 7.718], [5.059, 8.904, 5.283], [7.426, 7.683, 5.447], [5.221, 8.389, 9.901], [4.644, 6.794, 11.891], [7.674, 1.087, 9.902], [7.403, 4.188, 10.361], [0.003, 4.905, 5.995], [1.467, 10.311, 6.745], [2.9, 5.617, 5.789], [6.392, 8.9, 7.588], [5.436, 4.038, 5.873], [1.477, 3.624, 12.132], [7.078, 8.123, 11.846], [0.09, 0.654, 11.689], [0.161, 3.307, 5.842], [8.515, 2.015, 5.669], [6.389, 5.327, 10.879], [0.097, 0.257, 14.308], [1.879, 9.512, 12.589], [2.899, 2.639, 9.991], [8.226, 3.562, 13.239], [6.094, 1.607, 9.271], [7.073, 1.446, 6.099], [10.377, 5.223, 7.594], [4.625, 1.343, 8.297], [3.629, 8.592, 5.953], [8.652, 4.879, 9.599], [6.535, 8.962, 5.949], [9.963, 1.967, 6.372], [4.356, 5.309, 8.213], [9.205, 2.237, 13.462], [9.2, 5.596, 5.274], [2.876, 3.088, 11.57], [2.646, 0.219, 10.373], [5.543, 8.123, 11.495], [9.179, 9.96, 8.482], [1.372, 5.433, 5.321], [4.016, 4.548, 5.202], [2.956, 5.472, 7.415], [5.168, 4.098, 7.489], [2.117, 0.875, 7.818], [5.268, 0.999, 10.562], [3.246, 7.139, 5.381], [9.157, 5.873, 8.447], [9.577, 8.438, 17.377], [4.345, 7.385, 22.798], [2.894, 8.416, 17.412], [0.848, 10.199, 22.753], [4.685, 2.742, 17.553], [4.14, 1.144, 18.793], [0.847, 3.579, 21.263], [4.348, 8.831, 21.276], [10.045, 1.379, 18.395], [6.099, 4.994, 20.781], [2.797, 10.124, 18.52], [5.874, 1.278, 13.083], [8.03, 7.033, 15.639], [4.346, 3.578, 21.265], [9.308, 4.695, 13.774], [1.017, 2.785, 15.125], [6.099, 10.244, 20.791], [0.846, 4.945, 22.738], [7.845, 10.198, 22.752], [7.849, 4.946, 22.738], [2.597, 4.993, 20.782], [7.939, 6.138, 18.463], [8.165, 3.6, 19.155], [2.566, 5.005, 18.605], [7.844, 2.141, 22.794], [3.696, 4.384, 14.782], [7.844, 7.386, 22.797], [6.437, 1.975, 18.228], [6.096, 6.241, 22.368], [4.878, 3.108, 14.004], [4.345, 2.139, 22.796], [0.847, 8.832, 21.278], [9.817, 6.646, 14.731], [0.927, 2.374, 17.13], [2.598, 2.464, 20.981], [9.597, 7.718, 20.986], [7.847, 8.832, 21.277], [9.596, 10.245, 20.796], [6.072, 10.493, 18.637], [6.096, 7.718, 20.985], [2.596, 10.245, 20.794], [9.596, 6.239, 22.368], [9.595, 0.997, 22.377], [2.596, 6.24, 22.368], [4.485, 9.048, 19.204], [9.713, 5.005, 18.474], [0.847, 2.141, 22.793], [9.475, 9.948, 18.664], [6.096, 0.993, 22.375], [3.654, 10.219, 14.679], [1.715, 9.696, 14.582], [0.884, 6.268, 18.973], [7.959, 0.354, 17.578], [4.061, 6.434, 18.82], [5.772, 4.378, 17.122], [2.342, 5.885, 16.773], [9.596, 2.466, 20.983], [4.351, 10.197, 22.75], [10.171, 5.977, 16.75], [4.348, 4.944, 22.738], [5.922, 7.454, 17.581], [0.93, 9.182, 19.05], [0.818, 3.699, 18.959], [1.034, 7.51, 17.389], [9.598, 4.993, 20.781], [6.095, 2.465, 20.982], [7.845, 3.58, 21.264], [2.597, 7.719, 20.986], [4.365, 3.956, 19.202], [5.869, 5.557, 18.655], [2.597, 0.996, 22.376], [7.683, 9.027, 19.164], [0.847, 7.385, 22.797], [2.535, 5.238, 15.382], [4.188, 4.112, 11.96], [8.37, 2.246, 17.915], [0.609, 3.846, 13.802], [2.708, 3.286, 17.339], [9.384, 7.785, 13.249], [1.205, 5.415, 14.414], [6.786, 3.718, 13.925], [4.551, 0.525, 12.099], [0.903, 8.033, 15.303], [9.461, 3.361, 16.947], [7.769, 7.57, 17.299], [4.99, 10.087, 16.987], [6.922, 0.205, 13.611], [4.327, 7.834, 18.095], [8.305, 10.288, 12.942], [3.382, 1.961, 12.67], [6.409, 10.112, 14.868], [8.268, 8.6, 12.658], [4.893, 1.815, 15.597]]}, "structure_after_r2SCAN": {"cell_angstrom": [10.5, 10.5, 28.0], "elements": "O Si Si O Si Si O O O O O O O O Si Si O Si O O Si O Si O O O O O O O O O Si Si Si Si O Si O O O O O O O O O Si Si Si O O Si O Si Si Si O O Si O Si O O O O O O O O Si O O O O Hf O Hf Hf O O Hf O O Hf O O O O O O O O O Hf O O O O Hf Hf O Hf Hf Hf O O Hf O Hf O O Hf Hf Hf O Hf O Hf Hf O Hf O O O O O O O O O O O O Hf O O Hf O O Hf Hf O O Be O Ti Ti O O O O Ti O O Ti O Be Be O O O Be O", "tags": "00111101010010011110101010000111100000111001111110000100010111100000100121211221211121122222111212121221122221222221121211111112212111122221121211111111111111111111", "positions_angstrom": [[3.792, 8.636, 7.589], [7.759, 6.128, 5.856], [8.642, 0.952, 8.627], [4.835, 9.21, 12.288], [10.347, 8.807, 8.759], [1.388, 10.065, 11.191], [2.529, 9.743, 5.66], [4.001, 5.256, 9.765], [0.84, 8.974, 7.463], [9.667, 7.35, 8.907], [9.82, 1.981, 7.992], [0.315, 0.647, 5.972], [0.637, 9.087, 10.132], [5.934, 2.507, 5.566], [5.158, 8.145, 8.33], [5.173, -0.056, 15.269], [8.127, 3.431, 11.577], [3.156, 1.206, 9.065], [1.93, 0.24, 16.628], [5.305, 6.587, 7.948], [9.801, 0.642, 13.013], [7.894, 6.068, 7.467], [4.872, 5.358, 11.119], [7.062, 10.428, 5.52], [6.398, 3.162, 9.542], [6.581, 5.103, 5.408], [7.075, 1.338, 7.718], [5.059, 8.904, 5.283], [7.426, 7.683, 5.447], [5.236, 8.336, 9.899], [4.724, 6.732, 11.906], [7.705, 1.097, 9.899], [7.431, 4.136, 10.331], [0.003, 4.905, 5.995], [1.467, 10.311, 6.745], [2.9, 5.617, 5.789], [6.392, 8.9, 7.588], [5.436, 4.038, 5.873], [1.568, 3.618, 11.994], [7.15, 8.104, 11.79], [0.229, 0.657, 11.645], [0.161, 3.307, 5.842], [8.515, 2.015, 5.669], [6.451, 5.308, 10.836], [0.173, 0.155, 14.267], [1.971, 9.468, 12.554], [2.96, 2.606, 9.939], [8.351, 3.499, 13.166], [6.099, 1.57, 9.266], [7.073, 1.446, 6.099], [10.377, 5.223, 7.594], [4.625, 1.343, 8.297], [3.629, 8.592, 5.953], [8.668, 4.828, 9.554], [6.535, 8.962, 5.949], [9.963, 1.967, 6.372], [4.356, 5.309, 8.213], [9.344, 2.189, 13.386], [9.2, 5.596, 5.274], [2.972, 3.042, 11.513], [2.697, 0.168, 10.325], [5.609, 8.062, 11.48], [9.196, 9.956, 8.485], [1.372, 5.433, 5.321], [4.016, 4.548, 5.202], [2.956, 5.472, 7.415], [5.168, 4.098, 7.489], [2.117, 0.875, 7.818], [5.306, 0.81, 10.48], [3.246, 7.139, 5.381], [9.157, 5.873, 8.447], [9.752, 8.189, 17.156], [4.534, 7.084, 22.561], [3.087, 8.16, 17.159], [1.036, 9.898, 22.516], [4.882, 2.459, 17.399], [4.308, 0.86, 18.596], [1.036, 3.279, 21.026], [4.536, 8.53, 21.039], [10.24, 1.104, 18.112], [6.288, 4.694, 20.545], [2.996, 9.845, 18.292], [5.974, 1.227, 12.906], [8.154, 6.892, 15.414], [4.535, 3.278, 21.029], [9.431, 4.656, 13.621], [1.224, 2.684, 14.922], [6.288, 9.943, 20.555], [1.035, 4.644, 22.502], [8.034, 9.898, 22.516], [8.038, 4.645, 22.502], [2.786, 4.692, 20.546], [8.106, 5.851, 18.268], [8.367, 3.294, 18.912], [2.739, 4.726, 18.386], [8.033, 1.84, 22.557], [3.838, 4.272, 14.636], [8.033, 7.085, 22.56], [6.628, 1.665, 18.041], [6.285, 5.94, 22.132], [5.037, 3.012, 13.904], [4.534, 1.838, 22.56], [1.036, 8.532, 21.042], [9.954, 6.59, 14.538], [1.108, 2.138, 16.882], [2.786, 2.164, 20.744], [9.786, 7.417, 20.75], [8.036, 8.531, 21.04], [9.784, 9.944, 20.56], [6.271, 10.184, 18.41], [6.285, 7.417, 20.749], [2.785, 9.945, 20.557], [9.785, 5.939, 22.132], [9.784, 0.697, 22.141], [2.785, 5.94, 22.132], [4.661, 8.761, 18.959], [9.882, 4.735, 18.242], [1.036, 1.84, 22.556], [9.664, 9.688, 18.433], [6.285, 0.693, 22.138], [3.798, 10.142, 14.471], [1.836, 9.644, 14.608], [1.043, 5.985, 18.767], [8.142, 0.067, 17.348], [4.222, 6.162, 18.563], [5.988, 4.09, 16.928], [2.458, 5.635, 16.586], [9.785, 2.165, 20.746], [4.54, 9.896, 22.513], [10.283, 5.765, 16.536], [4.537, 4.644, 22.502], [6.106, 7.197, 17.379], [1.123, 8.911, 18.803], [0.99, 3.415, 18.704], [1.207, 7.254, 17.202], [9.786, 4.692, 20.544], [6.284, 2.165, 20.745], [8.034, 3.279, 21.027], [2.786, 7.418, 20.749], [4.552, 3.698, 18.985], [6.046, 5.291, 18.438], [2.785, 0.695, 22.139], [7.878, 8.735, 18.925], [1.036, 7.084, 22.56], [2.656, 5.097, 15.17], [4.31, 4.025, 11.89], [8.545, 1.967, 17.657], [0.715, 3.779, 13.653], [2.904, 2.995, 17.138], [9.52, 7.744, 13.072], [1.352, 5.34, 14.218], [6.942, 3.618, 13.903], [4.573, 0.431, 12.051], [1.054, 7.905, 15.154], [9.646, 3.1, 16.706], [7.952, 7.303, 17.116], [5.165, 9.861, 16.757], [7.037, 0.156, 13.389], [4.505, 7.554, 17.85], [8.442, 10.253, 12.788], [3.448, 1.905, 12.602], [6.556, 9.992, 14.618], [8.378, 8.571, 12.556], [5.071, 1.646, 15.43]]}, "run_times": ["melt and quench of 2 cells with the learned potential PET-MAD, 64 runs (164 atoms): 2,217 to 6,527 s each on 4 vCPUs (AMD EPYC, Intel Xeon).", "r²SCAN relaxation, 128 runs (164 atoms): 104 to 839 s each on 16 vCPUs (AMD EPYC, Intel Xeon).", "HSE06 single point, 4 runs (164 atoms): 380 to 562 s each on 16 vCPUs (AMD EPYC)."]}